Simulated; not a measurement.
{"formula": "Li2Sr4Si4ON8", "space_group": "P4/mnc", "property": "relaxed structure and formation energy", "method": {"name": "r²SCAN", "program": "dft", "known_error": "On compounds other than oxides and halides in our tests, it missed measured formation enthalpies by 0.06 eV per atom and volumes by 1.6% on average. Its competing phases and elements may have used any of our builds. Put on one zero, their energies agreed within 0.13 meV per atom in nine of ten, but about one magnetic run in fifty ended in another state."}, "notes": ["A learned potential took the relaxation's first steps, and DFT finished it. No distortion of lower symmetry was looked for, except any that an order of spins or orbitals brings, so the crystal may be unstable against one.", "The hull is built from a list of measured and predicted phases of these elements, in the same method. Most of those were relaxed by a learned potential and then loosely by DFT, which in a few left the potential's cell as it was.", "A label such as N1 counts that element's sites, in the structure's order.", "Our list of phases has no other structure of this formula, so none was compared.", "The gap in r²SCAN is typically 20 to 30% too narrow, by our tests."], "structure": {"cell": {"a": 9.322, "c": 5.567}, "sites": [["Li", "4e", 0, 0, 0.3171], ["Sr", "8h", 0.0551, 0.2654, 0], ["Si", "8h", 0.2697, 0.6207, 0], ["O", "2a", 0, 0, 0], ["N", "8g", 0.1751, 0.6751, 0.25], ["N", "8h", 0.296, 0.4377, 0]], "relaxed_in": "r²SCAN", "before_relaxation": {"source": "a calculated one from the Open Quantum Materials Database", "space_group": "P4/mnc", "cell": {"a": 9.312, "c": 5.577}, "sites": [["Li", "4e", 0, 0, 0.3185], ["Sr", "8h", 0.0556, 0.2661, 0], ["Si", "8h", 0.2683, 0.6195, 0], ["O", "2a", 0, 0, 0], ["N", "8g", 0.1725, 0.6725, 0.25], ["N", "8h", 0.2951, 0.4358, 0]]}}, "values": {"formation_energy_eV_per_atom": -1.517, "energy_above_hull_meV_per_atom": 0, "cohesive_energy_eV_per_atom": 5.21, "band_gap_eV": 2.87, "gap_is_direct": true, "least_direct_gap_eV": 2.87, "density_g_per_cm3": 4.15, "volume_Å3_per_atom": 12.73, "magnetic_order": "none", "dimensions_of_bonding": 3, "is_polar": false, "nearest_neighbours_Å": {"Si–N": 1.72, "Li–O": 1.77, "Sr–O": 2.53}, "neighbours": {"Li": "1 O at 1.77 Å, 1 Li at 2.04 Å and 4 N at 2.23 Å", "Sr": "1 O at 2.53 Å and 7 N at 2.62 to 2.99 Å", "Si": "4 N (3 at 1.72 and 1 at 1.75 Å) [SiN₄ tetrahedron]", "O": "2 Li at 1.77 Å (180° apart) and 4 Sr at 2.53 Å", "N1": "2 Si at 1.72 Å (162° apart) and 4 Sr (2 at 2.62 and 2 at 2.99 Å)", "N2": "2 Si at 1.72 and 1.75 Å (162° apart), 2 Li at 2.23 Å and 3 Sr (1 at 2.76 and 2 at 2.84 Å)"}, "shortest_distances_of_other_pairs_Å": {"Li–Si": 2.63, "Sr–Si": 3.02, "Li–Sr": 3.08, "Si–Si": 3.41, "Sr–Sr": 3.57}, "lowest_mixture_of_other_formulas": [{"formula": "Li2SrSi2N4", "space_group": "Pa-3", "share_of_atoms": 0.474, "formation_energy_eV_per_atom": -1.242, "structure_is_from": "the Materials Project"}, {"formula": "SrSiN2", "space_group": "P2_1/c", "share_of_atoms": 0.421, "formation_energy_eV_per_atom": -1.391, "structure_is_from": "the Materials Project"}, {"formula": "SrO", "space_group": "Fm-3m", "share_of_atoms": 0.105, "formation_energy_eV_per_atom": -2.976, "structure_is_from": "the Materials Project"}], "energy_above_that_mixture_meV_per_atom": -30}, "notes_on_the_results": {"notes": ["Through its 1 O and 4 N, Li shares a face with 1 Li, edges with 4 Sr and 4 Si, and corners with 1 Li (Li–O–Li 180°) and 8 Sr. Through its 1 O and 7 N, Sr shares faces with 4 Sr and 1 Si, edges with 2 Li and 5 Si, and corners with 4 Li, 9 Sr and 1 Si. Through its 4 N, Si shares a face with 1 Sr, edges with 2 Li and 5 Sr, and corners with 1 Sr and 4 Si (Si–N–Si 162°).", "The formation energy is relative to bcc Li, fcc Sr (ferromagnetic in r²SCAN, unlike the real metal; the moments lower that metal by about 8 meV per Sr atom), diamond Si, O₂ molecules and N₂ molecules.", "The relaxed crystal is itself among the listed phases, one from the Materials Project, and the Materials Project or the COD lists a sample in its space group.", "No moments survive from a start with parallel spins.", "The band gap is direct, at Γ."]}, "run_times": {"relaxation_and_ground_state": ["The learned potential PET-MAD, first guess at the structure, which DFT may not use (38 atoms): 29 s on 4 vCPUs (Intel Xeon).", "r²SCAN single point (38 atoms, 24 k-points, spin-polarised): 59 s on 4 vCPUs (Intel Xeon).", "r²SCAN single point (38 atoms, 80 k-points): 18 s on 16 vCPUs (Intel Xeon).", "r²SCAN relaxation (38 atoms, 24 k-points, 6 steps): 10 s on 16 vCPUs (Intel Xeon).", "r²SCAN single point with band energies (38 atoms, 24 k-points, bands at 24 k-points): 20 s on 16 vCPUs (Intel Xeon).", "r²SCAN single point with band energies (38 atoms, 24 k-points, bands at 3 k-points): 17 s on 4 vCPUs (AMD EPYC).", "Together these used 20 vCPU-minutes."]}}